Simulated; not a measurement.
{"formula": "NaTlAg2Te2", "space_group": "P-3m1", "property": "Bader charges", "method": {"name": "r²SCAN+rVV10, with Bader's analysis of the density", "program": "our DFT code", "known_error": "In our tests on over 100 crystals, our DFT code's and VASP's mean charges of an element differed by 0.01 e in the median, and by about 0.3 e at most, in perchlorates, where our DFT code's match a calculation with all the electrons."}, "notes": ["A Bader charge is not an oxidation state: in a salt it's usually smaller, and in an alloy it also counts how the atoms share the space.", "Our own script averages the atoms' charges, and gives any maximum of the density on a bond between two like atoms of a non-metal or metalloid to those atoms.", "The values leave out spin–orbit coupling.", "The remaining notes are on the crystal's structure and ground state.", "The ground state's two gaps alone don't show whether spin–orbit coupling has inverted the bands.", "r²SCAN+rVV10 puts Cu's and Ag's filled d levels too high, so such a compound's gap is typically 0.6 to 1.1 eV too narrow, and can close.", "With spin–orbit coupling a gap in r²SCAN+rVV10 is usually too narrow, unless the bands are inverted, so it needn't be nearer the real one than the gap without."], "values": {"mean_charges_e": {"Na": 0.85, "Tl": 0.45, "Ag": 0.04, "Te": -0.69}, "mean_basin_volumes_Å3": {"Na": 9.9, "Tl": 29.9, "Ag": 24.2, "Te": 38.0}}, "structure": {"cell": {"a": 4.767, "c": 8.337}, "sites": [["Na", "1a", 0, 0, 0], ["Tl", "1b", 0, 0, 0.5], ["Ag", "2d", "1/3", "2/3", 0.2318], ["Te", "2d", "1/3", "2/3", 0.7703]], "relaxed_in": "r²SCAN+rVV10", "starting_structure": "a calculated one from the Alexandria database"}, "ground_state": {"method": "r²SCAN+rVV10", "program": "our DFT code", "energy_above_hull_meV_per_atom": 32, "magnetic_order": "none"}, "run_times": {"this_property": ["Our DFT code, r²SCAN+rVV10 single point with Bader charges (6 atoms, 288 k-points): 18 s on 4 vCPUs (Intel Xeon)."]}}